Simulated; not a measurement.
{"material": "amorphous Si₀.₆Ti₀.₄O₂ on AlGaAs₂", "family": "amorphous insulators on silicon, germanium and other cubic channels", "design": {"channel": "AlGaAs2", "host": "Si", "guest": "Ti", "share": 0.4, "nitrogen": 0}, "what": "one periodic stack of amorphous Si₀.₆Ti₀.₄O₂ and AlGaAs₂(001), with two interfaces", "formula": "Al24Ga24Ti19As40O106Si28", "method": "A stack is periodic, with two abrupt interfaces on AlGaAs₂(001), and has no native oxide, interlayer, hydrogen or fixed charge. Both of the channel's faces end in Al and Ga. The insulator has just enough extra anions to take the electrons of the faces' cut bonds. The channel is an unstrained, ordered cell of eight atoms, and not a random alloy. The insulator was melted and quenched between the faces by the learned potential PET-MAD, with every mass set to 25 u, under restraints that keep the channel whole, its back bonds free of anions, the anions apart and the film unpolarised. Then r²SCAN relaxed it for up to about eight steps at one k-point, with the channel's inner planes held, and lined up the two sides by the potentials at their atoms. The insulator's edges are medians over 6 cells of the glass alone, which PET-MAD quenched and r²SCAN relaxed. They are from PBE0 with 1/ε∞ of exact exchange, in one snapshot of PET-MAD's zero-point and 300 K vibrations. The channel's edges are HSE06's at r²SCAN's lattice, with the valence edge raised as spin–orbit coupling raises r²SCAN's. The code is our DFT code, but for the channel's lattice and spin–orbit shift and the glass's ε∞, which are VASP's.", "check_against_measurements": {"summary": "This method failed its check, against internal photoemission from one group on 12 channels and photoemission from seven groups on silicon. Between channels, a change in the insulator's conduction edge over the channel's valence edge was 0.68 eV off (root mean square), where 0.5 was allowed and predicting no change gives 0.70. A change of insulator was 0.69 eV off for electrons, against 0.64, and 0.87 for holes, against 0.92. Without silica, both were about twice as far off as predicting no change. Against internal photoemission, the conduction edges of insulators other than silica lay 0.5 eV too low on silicon, on average, and 0.5 eV too high on germanium. Barriers for holes were 0.7 eV too high on average, and Al₂O₃'s and HfO₂'s on silicon 0.9 to 2.3 eV too high. Nine of the alloy channels weren't compared, SiGe among them. The channel's gap, which the barrier for electrons subtracts, is unchecked, as are the density, the permittivity and the bonds.", "properties": {}}, "caveats": ["The potential feels no long-range field, and it sets where the ions near the interface end up, and so the interface's dipole. Melting eight pairs again in r²SCAN moved their mean barriers by up to 0.7 eV, and the standard errors leave that out.", "A stack has a gap if r²SCAN gives it over 0.3 eV at its one k-point. The others are averaged in, and the mean is unsound if they are the majority.", "By our own rule, a cell is partly crystallised if its cations' strongest Bragg peak is over half a perfect crystal's. Glassy ones have 0.15 to 0.4 of it, and some lie between.", "The hybrid's gaps of these glasses can miss those of real films by about 2 eV either way. Silica's is 9.9 eV against a measured 8.9 (Afanas'ev and Stesmans, 2000)."], "this_stack": {"electron_barrier_ev": null, "hole_barrier_ev": null, "r2scan_gap_at_one_k_point_ev": 0.175}, "mean_of_all_stacks": {"electron_barrier_ev": null, "hole_barrier_ev": null, "percent_with_a_gap": 40.0}, "partly_crystallised": false, "strongest_bragg_peak_of_the_cations": 0.177, "mean_atom_of_the_channel_faces": {"bonds_to_insulator_anions": 2.062, "bonds_to_insulator_cations": 0.188, "bonds_along_the_face": 0.0, "share_with_under_four_bonds": 0.125}, "largest_force_left_ev_angstrom": 0.119, "quench_ps": 14.1, "structure_from_learned_potential": {"lattice_angstrom": [[11.347, 0.0, 0.0], [0.0, 11.347, 0.0], [0.0, 0.0, 32.568]], "sites_fractional": [["Al", 0.968, 0.9488, 0.4452], ["Ga", 0.2409, 0.2528, 0.4192], ["Al", 0.9978, 0.5072, 0.4381], ["Ga", 0.2187, 0.7254, 0.4261], ["Al", 0.4796, 0.0161, 0.4533], ["Ga", 0.7819, 0.2846, 0.4196], ["Al", 0.4677, 0.4788, 0.4392], ["Ga", 0.7421, 0.7671, 0.4284], ["As", 0.108, 0.3843, 0.387], ["As", 0.3763, 0.1127, 0.3928], ["As", 0.1116, 0.8782, 0.3916], ["As", 0.3785, 0.6237, 0.3919], ["As", 0.6145, 0.3819, 0.3921], ["As", 0.886, 0.1154, 0.3959], ["As", 0.6064, 0.899, 0.3952], ["As", 0.8686, 0.6253, 0.3919], ["Al", 0.9967, 0.2451, 0.3474], ["Ga", 0.2471, 0.9946, 0.3488], ["Al", 0.9942, 0.7464, 0.3483], ["Ga", 0.2499, 0.5017, 0.3475], ["Al", 0.4975, 0.2446, 0.3489], ["Ga", 0.7458, 0.0004, 0.3507], ["Al", 0.5023, 0.7576, 0.3505], ["Ga", 0.7497, 0.5036, 0.3481], ["As", 0.1246, 0.125, 0.3049], ["As", 0.3754, 0.375, 0.3049], ["As", 0.1246, 0.625, 0.3049], ["As", 0.3754, 0.875, 0.3049], ["As", 0.6246, 0.125, 0.3049], ["As", 0.8754, 0.375, 0.3049], ["As", 0.6246, 0.625, 0.3049], ["As", 0.8754, 0.875, 0.3049], ["Al", 0.0, 0.0, 0.2613], ["Ga", 0.25, 0.25, 0.2613], ["Al", 0.0, 0.5, 0.2613], ["Ga", 0.25, 0.75, 0.2613], ["Al", 0.5, 0.0, 0.2613], ["Ga", 0.75, 0.25, 0.2613], ["Al", 0.5, 0.5, 0.2613], ["Ga", 0.75, 0.75, 0.2613], ["As", 0.1246, 0.375, 0.2178], ["As", 0.3754, 0.125, 0.2178], ["As", 0.1246, 0.875, 0.2178], ["As", 0.3754, 0.625, 0.2178], ["As", 0.6246, 0.375, 0.2178], ["As", 0.8754, 0.125, 0.2178], ["As", 0.6246, 0.875, 0.2178], ["As", 0.8754, 0.625, 0.2178], ["Al", 0.0, 0.25, 0.1742], ["Ga", 0.25, 0.0, 0.1742], ["Al", 0.0, 0.75, 0.1742], ["Ga", 0.25, 0.5, 0.1742], ["Al", 0.5, 0.25, 0.1742], ["Ga", 0.75, 0.0, 0.1742], ["Al", 0.5, 0.75, 0.1742], ["Ga", 0.75, 0.5, 0.1742], ["As", 0.1246, 0.125, 0.1307], ["As", 0.3754, 0.375, 0.1307], ["As", 0.1246, 0.625, 0.1307], ["As", 0.3754, 0.875, 0.1307], ["As", 0.6246, 0.125, 0.1307], ["As", 0.8754, 0.375, 0.1307], ["As", 0.6246, 0.625, 0.1307], ["As", 0.8754, 0.875, 0.1307], ["Al", 0.9958, 0.005, 0.0873], ["Ga", 0.2578, 0.2416, 0.087], ["Al", 0.0049, 0.4965, 0.0851], ["Ga", 0.2531, 0.7458, 0.088], ["Al", 0.4978, 0.0025, 0.0835], ["Ga", 0.7459, 0.2522, 0.0858], ["Al", 0.5087, 0.4883, 0.0883], ["Ga", 0.7538, 0.7492, 0.0863], ["As", 0.1159, 0.348, 0.0456], ["As", 0.3815, 0.135, 0.0379], ["As", 0.1282, 0.8789, 0.0486], ["As", 0.384, 0.6146, 0.0485], ["As", 0.6164, 0.3626, 0.0395], ["As", 0.8684, 0.1276, 0.0422], ["As", 0.6266, 0.8678, 0.0427], ["As", 0.8867, 0.6331, 0.0393], ["Al", 0.9906, 0.2115, 0.9857], ["Ga", 0.2358, 0.0116, 0.0015], ["Al", 0.992, 0.7953, 0.9998], ["Ga", 0.2615, 0.4697, 0.0155], ["Al", 0.49, 0.27, 0.9732], ["Ga", 0.7541, 0.9899, 0.9974], ["Al", 0.5256, 0.7139, 0.0013], ["Ga", 0.7246, 0.5227, 0.0071], ["O", 0.5639, 0.976, 0.8007], ["Si", 0.0263, 0.1665, 0.8206], ["O", 0.5953, 0.8499, 0.7342], ["O", 0.581, 0.7026, 0.6279], ["O", 0.7636, 0.9577, 0.8421], ["O", 0.4641, 0.1522, 0.5767], ["Ti", 0.8218, 0.8142, 0.8338], ["Si", 0.1191, 0.3628, 0.8657], ["O", 0.736, 0.4357, 0.6757], ["O", 0.3273, 0.4713, 0.7456], ["O", 0.2544, 0.4672, 0.504], ["O", 0.5854, 0.0687, 0.8776], ["O", 0.0068, 0.3505, 0.9652], ["O", 0.8775, 0.9022, 0.5514], ["O", 0.3016, 0.7525, 0.9047], ["Si", 0.9471, 0.4328, 0.932], ["Si", 0.8056, 0.3439, 0.6466], ["O", 0.795, 0.2146, 0.6669], ["Ti", 0.7695, 0.8593, 0.7295], ["O", 0.2347, 0.895, 0.8346], ["O", 0.8424, 0.6869, 0.6201], ["O", 0.9892, 0.5688, 0.9363], ["O", 0.7431, 0.35, 0.6022], ["O", 0.7369, 0.8187, 0.6746], ["Ti", 0.5665, 0.7374, 0.6846], ["Si", 0.686, 0.3941, 0.9139], ["O", 0.82, 0.4926, 0.7515], ["Ti", 0.371, 0.5545, 0.5366], ["Ti", 0.4503, 0.4343, 0.7126], ["O", 0.3908, 0.4301, 0.6557], ["O", 0.8093, 0.0088, 0.7269], ["O", 0.4898, 0.5094, 0.4908], ["O", 0.2299, 0.6384, 0.5476], ["O", 0.9843, 0.5097, 0.4956], ["Ti", 0.8147, 0.0006, 0.5885], ["O", 0.6511, 0.5061, 0.8856], ["O", 0.6724, 0.5765, 0.81], ["Si", 0.6456, 0.039, 0.8349], ["O", 0.259, 0.0582, 0.5929], ["O", 0.2909, 0.6888, 0.8085], ["O", 0.5194, 0.5578, 0.5694], ["Ti", 0.6136, 0.6201, 0.5099], ["Ti", 0.3649, 0.6365, 0.868], ["O", 0.7979, 0.7918, 0.7809], ["O", 0.0411, 0.9617, 0.9061], ["O", 0.9415, 0.386, 0.6442], ["O", 0.6866, 0.1636, 0.8158], ["O", 0.5007, 0.5892, 0.6852], ["Ti", 0.4626, 0.5662, 0.622], ["O", 0.1395, 0.6267, 0.8731], ["O", 0.3166, 0.8773, 0.5494], ["O", 0.341, 0.6638, 0.626], ["Ti", 0.0866, 0.9139, 0.8555], ["O", 0.7889, 0.1446, 0.5687], ["O", 0.9934, 0.5815, 0.6844], ["Ti", 0.1292, 0.6435, 0.9305], ["Ti", 0.2612, 0.5246, 0.7927], ["O", 0.4062, 0.8995, 0.4733], ["O", 0.9014, 0.1956, 0.8401], ["Si", 0.3517, 0.813, 0.507], ["Ti", 0.0853, 0.7219, 0.7277], ["O", 0.0263, 0.1341, 0.6929], ["Ti", 0.0442, 0.6134, 0.8274], ["O", 0.4392, 0.7054, 0.5184], ["O", 0.2641, 0.1618, 0.7183], ["Si", 0.5019, 0.939, 0.7583], ["Si", 0.3643, 0.8494, 0.9372], ["O", 0.4135, 0.7695, 0.9733], ["O", 0.4608, 0.2749, 0.7116], ["O", 0.1152, 0.6099, 0.4459], ["O", 0.3651, 0.3622, 0.4432], ["O", 0.9377, 0.7879, 0.7111], ["O", 0.7175, 0.6376, 0.7061], ["O", 0.2746, 0.2646, 0.6156], ["O", 0.3826, 0.8695, 0.7695], ["O", 0.9109, 0.1334, 0.9454], ["Si", 0.2987, 0.3392, 0.4888], ["O", 0.0332, 0.9649, 0.4925], ["Si", 0.7116, 0.4986, 0.7193], ["O", 0.0934, 0.0831, 0.9783], ["O", 0.8683, 0.3905, 0.4511], ["O", 0.2366, 0.7557, 0.4827], ["O", 0.1272, 0.4509, 0.8245], ["O", 0.9144, 0.9159, 0.9756], ["Si", 0.3561, 0.1474, 0.6097], ["O", 0.3576, 0.3619, 0.9692], ["O", 0.592, 0.453, 0.7395], ["O", 0.6287, 0.6216, 0.981], ["Si", 0.2672, 0.825, 0.7927], ["O", 0.7769, 0.3691, 0.8134], ["O", 0.3569, 0.4945, 0.8316], ["O", 0.6228, 0.2761, 0.5363], ["O", 0.4748, 0.9165, 0.9164], ["O", 0.089, 0.7645, 0.9596], ["O", 0.9916, 0.3934, 0.8859], ["O", 0.5176, 0.1115, 0.4929], ["O", 0.0483, 0.2108, 0.7743], ["O", 0.0908, 0.3742, 0.7077], ["Si", 0.2802, 0.4025, 0.6243], ["O", 0.4702, 0.0488, 0.7292], ["O", 0.4869, 0.136, 0.9481], ["O", 0.2382, 0.8622, 0.6296], ["Si", 0.3061, 0.4415, 0.9319], ["Ti", 0.8789, 0.0867, 0.6825], ["Si", 0.99, 0.0175, 0.9484], ["Si", 0.8571, 0.441, 0.4997], ["O", 0.2209, 0.5311, 0.9597], ["O", 0.7425, 0.5178, 0.5078], ["Si", 0.5007, 0.2015, 0.5311], ["O", 0.1574, 0.4608, 0.6384], ["O", 0.2021, 0.2445, 0.4745], ["O", 0.9919, 0.7848, 0.8394], ["O", 0.4215, 0.8119, 0.6803], ["O", 0.8939, 0.0015, 0.6373], ["Ti", 0.7057, 0.7649, 0.5979], ["O", 0.7361, 0.7218, 0.8674], ["Si", 0.4006, 0.1481, 0.7032], ["O", 0.3367, 0.4688, 0.5858], ["O", 0.8959, 0.5653, 0.8253], ["O", 0.2688, 0.943, 0.9525], ["O", 0.204, 0.7161, 0.6908], ["Si", 0.7724, 0.2524, 0.8401], ["Ti", 0.1251, 0.6303, 0.5067], ["O", 0.1254, 0.2288, 0.8492], ["Si", 0.0455, 0.4528, 0.6692], ["O", 0.095, 0.9126, 0.5691], ["O", 0.0956, 0.6134, 0.7725], ["O", 0.8495, 0.862, 0.4511], ["O", 0.0378, 0.0243, 0.8214], ["O", 0.0207, 0.7419, 0.5203], ["O", 0.6775, 0.0007, 0.9491], ["Si", 0.3013, 0.766, 0.658], ["O", 0.6821, 0.7246, 0.5477], ["O", 0.5847, 0.3572, 0.9441], ["Si", 0.2281, 0.9231, 0.5847], ["O", 0.3942, 0.5284, 0.9084], ["Si", 0.7898, 0.5012, 0.8], ["O", 0.7285, 0.2851, 0.8854], ["Si", 0.5571, 0.0321, 0.9251], ["Ti", 0.8562, 0.6845, 0.6736], ["Ti", 0.1174, 0.2233, 0.7247], ["O", 0.8525, 0.3302, 0.5303], ["Si", 0.6411, 0.6194, 0.8568], ["O", 0.394, 0.2921, 0.5213], ["Si", 0.0075, 0.8814, 0.5316], ["O", 0.8041, 0.4355, 0.9401], ["O", 0.2239, 0.3743, 0.8989], ["O", 0.6812, 0.9238, 0.5987], ["Si", 0.7488, 0.277, 0.5593], ["O", 0.5116, 0.6799, 0.8571], ["O", 0.4087, 0.1143, 0.6547], ["O", 0.1551, 0.8306, 0.7611], ["O", 0.6385, 0.6867, 0.4624]]}, "structure_after_r2scan": {"lattice_angstrom": [[11.347, 0.0, 0.0], [0.0, 11.347, 0.0], [0.0, 0.0, 32.568]], "sites_fractional": [["Al", 0.972, 0.9514, 0.4443], ["Ga", 0.2421, 0.2533, 0.4203], ["Al", 0.0033, 0.5095, 0.4375], ["Ga", 0.2241, 0.7271, 0.425], ["Al", 0.4849, 0.0198, 0.4524], ["Ga", 0.7842, 0.2849, 0.4202], ["Al", 0.4719, 0.4794, 0.4382], ["Ga", 0.7494, 0.7727, 0.4272], ["As", 0.1117, 0.3844, 0.3876], ["As", 0.3766, 0.1146, 0.3935], ["As", 0.1145, 0.8785, 0.3916], ["As", 0.382, 0.6246, 0.3916], ["As", 0.618, 0.3816, 0.3923], ["As", 0.8879, 0.1172, 0.3962], ["As", 0.6101, 0.9023, 0.3952], ["As", 0.8721, 0.6273, 0.392], ["Al", 0.9981, 0.247, 0.3473], ["Ga", 0.2483, 0.9959, 0.3484], ["Al", 0.9968, 0.7481, 0.3478], ["Ga", 0.2521, 0.5028, 0.3473], ["Al", 0.4981, 0.2457, 0.3489], ["Ga", 0.7483, 0.003, 0.3499], ["Al", 0.5047, 0.7596, 0.3502], ["Ga", 0.752, 0.5047, 0.3479], ["As", 0.1246, 0.125, 0.3049], ["As", 0.3754, 0.375, 0.3049], ["As", 0.1246, 0.625, 0.3049], ["As", 0.3754, 0.875, 0.3049], ["As", 0.6246, 0.125, 0.3049], ["As", 0.8754, 0.375, 0.3049], ["As", 0.6246, 0.625, 0.3049], ["As", 0.8754, 0.875, 0.3049], ["Al", 0.0, 0.0, 0.2613], ["Ga", 0.25, 0.25, 0.2613], ["Al", 0.0, 0.5, 0.2613], ["Ga", 0.25, 0.75, 0.2613], ["Al", 0.5, 0.0, 0.2613], ["Ga", 0.75, 0.25, 0.2613], ["Al", 0.5, 0.5, 0.2613], ["Ga", 0.75, 0.75, 0.2613], ["As", 0.1246, 0.375, 0.2178], ["As", 0.3754, 0.125, 0.2178], ["As", 0.1246, 0.875, 0.2178], ["As", 0.3754, 0.625, 0.2178], ["As", 0.6246, 0.375, 0.2178], ["As", 0.8754, 0.125, 0.2178], ["As", 0.6246, 0.875, 0.2178], ["As", 0.8754, 0.625, 0.2178], ["Al", 0.0, 0.25, 0.1742], ["Ga", 0.25, 0.0, 0.1742], ["Al", 0.0, 0.75, 0.1742], ["Ga", 0.25, 0.5, 0.1742], ["Al", 0.5, 0.25, 0.1742], ["Ga", 0.75, 0.0, 0.1742], ["Al", 0.5, 0.75, 0.1742], ["Ga", 0.75, 0.5, 0.1742], ["As", 0.1246, 0.125, 0.1307], ["As", 0.3754, 0.375, 0.1307], ["As", 0.1246, 0.625, 0.1307], ["As", 0.3754, 0.875, 0.1307], ["As", 0.6246, 0.125, 0.1307], ["As", 0.8754, 0.375, 0.1307], ["As", 0.6246, 0.625, 0.1307], ["As", 0.8754, 0.875, 0.1307], ["Al", 0.9974, 0.0042, 0.0875], ["Ga", 0.2572, 0.242, 0.0871], ["Al", 0.0057, 0.4958, 0.0855], ["Ga", 0.2536, 0.7457, 0.0889], ["Al", 0.498, 0.003, 0.0837], ["Ga", 0.7471, 0.2508, 0.0863], ["Al", 0.5074, 0.4887, 0.0884], ["Ga", 0.7534, 0.7497, 0.0869], ["As", 0.115, 0.3472, 0.0443], ["As", 0.3843, 0.1376, 0.0375], ["As", 0.1327, 0.8797, 0.049], ["As", 0.383, 0.6161, 0.0483], ["As", 0.6177, 0.362, 0.0393], ["As", 0.8713, 0.1285, 0.0421], ["As", 0.6261, 0.8678, 0.0426], ["As", 0.8894, 0.6347, 0.0401], ["Al", 0.997, 0.2119, 0.9858], ["Ga", 0.2403, 0.0118, 0.0022], ["Al", 0.9961, 0.7952, 0.0011], ["Ga", 0.2631, 0.4695, 0.0157], ["Al", 0.499, 0.2774, 0.974], ["Ga", 0.7582, 0.9889, 0.9989], ["Al", 0.5248, 0.7138, 0.0017], ["Ga", 0.7253, 0.5263, 0.0102], ["O", 0.5727, 0.9809, 0.8008], ["Si", 0.031, 0.1749, 0.8208], ["O", 0.6063, 0.8579, 0.7337], ["O", 0.5922, 0.7092, 0.6267], ["O", 0.7758, 0.9668, 0.8397], ["O", 0.4723, 0.1604, 0.5779], ["Ti", 0.8334, 0.823, 0.8319], ["Si", 0.128, 0.3742, 0.8645], ["O", 0.7476, 0.4307, 0.6758], ["O", 0.3401, 0.4785, 0.7448], ["O", 0.2596, 0.472, 0.5042], ["O", 0.5976, 0.0702, 0.878], ["O", 0.0149, 0.346, 0.9617], ["O", 0.887, 0.902, 0.5509], ["O", 0.3131, 0.7637, 0.9017], ["Si", 0.9532, 0.4341, 0.9312], ["Si", 0.8166, 0.3448, 0.6447], ["O", 0.8122, 0.2134, 0.6637], ["Ti", 0.7809, 0.8686, 0.7286], ["O", 0.2444, 0.9067, 0.8338], ["O", 0.8519, 0.696, 0.6184], ["O", 0.9925, 0.57, 0.939], ["O", 0.75, 0.3527, 0.6012], ["O", 0.7469, 0.8256, 0.6749], ["Ti", 0.5789, 0.7437, 0.6827], ["Si", 0.6908, 0.4023, 0.9133], ["O", 0.831, 0.5021, 0.7505], ["Ti", 0.3782, 0.559, 0.5361], ["Ti", 0.4623, 0.4412, 0.7118], ["O", 0.3996, 0.4386, 0.6555], ["O", 0.8249, 0.0169, 0.7253], ["O", 0.4955, 0.5121, 0.4901], ["O", 0.2407, 0.6433, 0.5471], ["O", 0.9911, 0.5116, 0.4954], ["Ti", 0.8272, 0.0037, 0.5873], ["O", 0.6595, 0.5177, 0.8859], ["O", 0.6827, 0.5844, 0.8094], ["Si", 0.6549, 0.0454, 0.8346], ["O", 0.2665, 0.0655, 0.5908], ["O", 0.2951, 0.6976, 0.8093], ["O", 0.5289, 0.562, 0.5693], ["Ti", 0.6193, 0.623, 0.5073], ["Ti", 0.3774, 0.6469, 0.8684], ["O", 0.8091, 0.7963, 0.7791], ["O", 0.0462, 0.9601, 0.9069], ["O", 0.9515, 0.39, 0.6417], ["O", 0.6908, 0.1713, 0.8151], ["O", 0.5132, 0.5955, 0.6844], ["Ti", 0.4733, 0.5715, 0.6212], ["O", 0.139, 0.6368, 0.8738], ["O", 0.3267, 0.8828, 0.5477], ["O", 0.3523, 0.6699, 0.625], ["Ti", 0.0969, 0.9214, 0.8562], ["O", 0.7988, 0.1482, 0.5682], ["O", 0.0003, 0.5855, 0.6827], ["Ti", 0.1298, 0.6448, 0.9317], ["Ti", 0.2747, 0.5325, 0.7924], ["O", 0.4162, 0.8994, 0.4719], ["O", 0.9056, 0.2038, 0.8399], ["Si", 0.3606, 0.8148, 0.5056], ["Ti", 0.0975, 0.7319, 0.7268], ["O", 0.0441, 0.133, 0.6914], ["Ti", 0.0548, 0.6255, 0.826], ["O", 0.4489, 0.7085, 0.5184], ["O", 0.2749, 0.1732, 0.7208], ["Si", 0.512, 0.9448, 0.758], ["Si", 0.372, 0.8554, 0.937], ["O", 0.4157, 0.7682, 0.9718], ["O", 0.4727, 0.2814, 0.7098], ["O", 0.1214, 0.6116, 0.4461], ["O", 0.3687, 0.3641, 0.4438], ["O", 0.9493, 0.7942, 0.7101], ["O", 0.7305, 0.6386, 0.702], ["O", 0.282, 0.2701, 0.6173], ["O", 0.394, 0.8728, 0.7693], ["O", 0.9153, 0.1324, 0.9459], ["Si", 0.3036, 0.3429, 0.4891], ["O", 0.0406, 0.9662, 0.4915], ["Si", 0.7239, 0.5017, 0.7177], ["O", 0.0974, 0.0823, 0.9791], ["O", 0.8719, 0.3948, 0.4505], ["O", 0.2457, 0.7557, 0.482], ["O", 0.1411, 0.4617, 0.8235], ["O", 0.9195, 0.9141, 0.9762], ["Si", 0.3623, 0.1527, 0.6098], ["O", 0.3645, 0.3665, 0.9686], ["O", 0.6041, 0.4606, 0.7389], ["O", 0.6307, 0.6224, 0.9826], ["Si", 0.2764, 0.8338, 0.7926], ["O", 0.7857, 0.377, 0.8117], ["O", 0.3718, 0.5044, 0.8306], ["O", 0.6295, 0.2775, 0.5356], ["O", 0.4831, 0.9235, 0.9176], ["O", 0.0969, 0.7653, 0.9615], ["O", 0.0002, 0.4064, 0.8841], ["O", 0.5175, 0.1136, 0.4937], ["O", 0.052, 0.2147, 0.7738], ["O", 0.0939, 0.3773, 0.707], ["Si", 0.2894, 0.4087, 0.6243], ["O", 0.4789, 0.0563, 0.7298], ["O", 0.5027, 0.1429, 0.949], ["O", 0.2519, 0.871, 0.6279], ["Si", 0.3145, 0.4487, 0.9318], ["Ti", 0.8965, 0.0874, 0.6799], ["Si", 0.994, 0.0165, 0.9495], ["Si", 0.8634, 0.4447, 0.4987], ["O", 0.227, 0.535, 0.9597], ["O", 0.7493, 0.5216, 0.5079], ["Si", 0.505, 0.206, 0.5311], ["O", 0.1674, 0.4679, 0.6387], ["O", 0.206, 0.2481, 0.4763], ["O", 0.0024, 0.7952, 0.8371], ["O", 0.4336, 0.8183, 0.679], ["O", 0.9107, 0.998, 0.6358], ["Ti", 0.7155, 0.7696, 0.5946], ["O", 0.7492, 0.7308, 0.8659], ["Si", 0.4091, 0.1552, 0.7034], ["O", 0.3456, 0.4727, 0.5855], ["O", 0.9072, 0.5735, 0.824], ["O", 0.2755, 0.9474, 0.9524], ["O", 0.2155, 0.7251, 0.6895], ["Si", 0.7766, 0.2615, 0.8389], ["Ti", 0.1341, 0.6307, 0.5058], ["O", 0.1309, 0.2397, 0.8483], ["Si", 0.0529, 0.457, 0.668], ["O", 0.1045, 0.9154, 0.5679], ["O", 0.1055, 0.6228, 0.7704], ["O", 0.8539, 0.8647, 0.4528], ["O", 0.0449, 0.0331, 0.8232], ["O", 0.0296, 0.742, 0.5201], ["O", 0.6872, 0.999, 0.9495], ["Si", 0.313, 0.7739, 0.6563], ["O", 0.6872, 0.7321, 0.545], ["O", 0.5893, 0.3667, 0.9434], ["Si", 0.238, 0.9293, 0.5825], ["O", 0.4014, 0.5379, 0.9084], ["Si", 0.8003, 0.5098, 0.7989], ["O", 0.7283, 0.2945, 0.8834], ["Si", 0.5684, 0.0366, 0.9259], ["Ti", 0.8685, 0.6916, 0.6717], ["Ti", 0.1248, 0.2278, 0.7246], ["O", 0.8594, 0.3339, 0.5296], ["Si", 0.6526, 0.6287, 0.8561], ["O", 0.3998, 0.2993, 0.5222], ["Si", 0.0171, 0.8818, 0.5302], ["O", 0.8114, 0.436, 0.9385], ["O", 0.233, 0.3842, 0.8977], ["O", 0.6941, 0.9287, 0.599], ["Si", 0.7559, 0.2797, 0.558], ["O", 0.5237, 0.6907, 0.8563], ["O", 0.4107, 0.1164, 0.6553], ["O", 0.166, 0.8411, 0.7602], ["O", 0.6449, 0.6883, 0.4606]]}, "definitions": "The barrier for holes is the channel's valence edge less the insulator's, and that for electrons is the insulator's conduction edge less the channel's. By our own rule, the glass's valence edge passes over one filled level for every 20 anions, which in oxides usually puts it 0.2 to 0.7 eV under the highest, and with nitrogen can put it further. Its conduction edge passes over up to as many empty levels that are spread over fewer than ten atoms.", "notes_on_the_results": {"why_null": "Most of this design's stacks have no gap, so charge can cross their interfaces and pin the line-up. The mean barriers are left null, as are those of each stack with no gap."}, "run_times": ["r²SCAN and HSE06 on the channel's crystal in our DFT code (8 atoms): 41 s on 16 vCPUs (AMD EPYC).", "melt, quench and vibrations of the glass with PET-MAD, 6 runs (111 atoms): 844 to 1,694 s each on 4 vCPUs (AMD EPYC, Intel Xeon).", "r²SCAN relaxation of the glass in our DFT code, 6 runs (111 atoms): 128 to 650 s each on 16 vCPUs (AMD EPYC).", "levels of the glass in our DFT code, once with HSE06 and twice with dielectric-dependent PBE0, 6 runs (111 atoms): 292 to 588 s each on 16 vCPUs (AMD EPYC, Intel Xeon).", "melt and quench of the insulator on the channel with PET-MAD, 10 runs (241 atoms): 1,156 to 1,489 s each on 16 vCPUs (AMD EPYC).", "r²SCAN relaxation of the stack in our DFT code, 10 runs (241 atoms): 225 to 850 s each on 16 vCPUs (Intel Xeon)."]}